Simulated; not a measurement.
{"formula": "K3In(IO3)6", "space_group": "P-1", "property": "band gap under pressure", "method": {"name": "r²SCAN, from cells of slightly less and more volume with the shape and atoms relaxed, at 0 K", "program": "dft", "known_error": "In our tests of r²SCAN on nine mostly stiff crystals without moments, the gap's dE/d ln V was on average 1.0 eV from the measured one and its dE/dP 7 meV per GPa, though a soft crystal's error per GPa can be many times that."}, "notes": ["The slopes leave out spin–orbit coupling, which can change them.", "The remaining notes are on the crystal's structure and ground state.", "The gap in r²SCAN is typically 20 to 30% too narrow, by our tests."], "caution": "Some of these results are doubtful; see the notes after them.", "values": {"gap_slope_with_pressure_meV_per_GPa": -23.4, "gap_slope_with_log_volume_eV": 0.69, "least_direct_gap_slope_with_log_volume_eV": 0.52, "hydrostatic_bulk_modulus_GPa": 29.6}, "structure": {"cell": {"a": 6.938, "b": 7.066, "c": 10.648, "alpha": 98, "beta": 108.84, "gamma": 102.73}, "sites": [["K", "1a", 0, 0, 0], ["K", "2i", 0.3717, 0.0371, 0.7919], ["In", "1g", 0, 0.5, 0.5], ["I", "2i", 0.1382, 0.5592, 0.8798], ["I", "2i", 0.2171, 0.9673, 0.3977], ["I", "2i", 0.4386, 0.4652, 0.3056], ["O", "2i", 0.0049, 0.8559, 0.2347], ["O", "2i", 0.0555, 0.6159, 0.7097], ["O", "2i", 0.1109, 0.421, 0.0997], ["O", "2i", 0.115, 0.8189, 0.5043], ["O", "2i", 0.298, 0.807, 0.971], ["O", "2i", 0.312, 0.4639, 0.5408], ["O", "2i", 0.3893, 0.1968, 0.2637], ["O", "2i", 0.4133, 0.8473, 0.3765], ["O", "2i", 0.4418, 0.4625, 0.8144]], "relaxed_in": "r²SCAN", "starting_structure": "a measured one from the Crystallography Open Database"}, "ground_state": {"method": "r²SCAN", "program": "dft", "energy_above_hull_meV_per_atom": 0, "band_gap_eV": 3.8, "band_gap_with_spin_orbit_eV": 3.76, "magnetic_order": "none"}, "notes_on_the_results": {"notes": ["With 2% less and more volume (steps of 0.02 in ln V), and the shape and atoms relaxed, the pressure changes by +0.63 and −0.55 GPa, which is a bulk modulus of 29.6 GPa. Each 1% of volume changes a by 0.37%, b by 0.37% and c by 0.31%, and the angles too.", "The r²SCAN gap changes by −14 meV when squeezed and by +13 meV when stretched, so dE/d ln V is 0.69 eV and dE/dP is −23.4 meV per GPa.", "The least direct gap changes by −12 meV when squeezed and by +9 meV when stretched, so its dE/d ln V is 0.52 eV and its dE/dP is −17.5 meV per GPa.", "A slope of under 1 eV in the volume is within the method's error, so even its sign is unsure."]}, "run_times": {"this_property": ["r²SCAN relaxation in a fixed cell, 9 runs (28 atoms, 96 k-points): from 42 s (3 steps) to 94 s (7 steps) on 16 vCPUs (AMD EPYC), summing to 11 min.", "r²SCAN single point with band energies, 3 runs (28 atoms, 24 k-points): from 17 s (bands at 55 k-points) to 18 s (bands at 56 k-points) on 16 vCPUs (AMD EPYC), summing to 53 s.", "Together these used 3.2 vCPU-hours."]}}